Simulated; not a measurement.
{"formula": "La2CoFeO6", "space_group": "R-3", "property": "surface energy and band edges", "of": {"face": "(1 0 -1 1)", "terminations": ["O, with Co at 0.84 Å beneath it as cut", "LaO, with O at 0.26 Å and Fe at 1.14 Å beneath it as cut"]}, "method": {"name": "r²SCAN+U (U = 2.3 eV on Co and 2.5 eV on Fe) on a slab", "program": "dft"}, "notes": ["The cut breaks 19.4 La–O (2.43 to 2.75 Å), 7.7 Co–O (1.93 Å) and 3.9 Fe–O (1.99 Å) bonds per nm², for the two new faces together.", "The slab's two sides differ, so its energy and stress are their means, and any pair of numbers is in the order of the terminations.", "With a U, the d or f electrons at a face may have several states, and no other was sought.", "The slab is bare and stoichiometric. A learned potential (PET-OMat) chose its cut.", "The remaining notes are on the crystal's structure and ground state.", "In our tests on oxides, the gap in r²SCAN with a U missed measured ones by 0.5 eV on average, and was about as often too wide as too narrow.", "r²SCAN+U can choose the wrong magnetic order, or give one to a crystal that really has none."], "caution": "Some of these results are doubtful; see the notes after them.", "values": {"mean_surface_energy_J_per_m2": null, "ionisation_energy_eV": null, "electron_affinity_eV": null}, "structure": {"cell": {"a": 5.506, "c": 13.234}, "sites": [["La", "6c", 0, 0, 0.2491], ["Co", "3a", 0, 0, 0], ["Fe", "3b", 0, 0, 0.5], ["O", "18f", 0.0061, 0.4447, 0.7491]], "relaxed_in": "r²SCAN+U (U = 2.3 eV on Co and 2.5 eV on Fe)", "starting_structure": "a calculated one from the Open Quantum Materials Database", "slab": {"atoms": 50, "thickness_A": 22.4, "surface_cell": {"a": 5.44, "b": 5.44, "gamma": 119.2}}}, "ground_state": {"method": "r²SCAN+U", "program": "dft", "energy_above_hull_meV_per_atom": 0, "magnetic_order": "ferromagnetic"}, "notes_on_the_results": {"notes": ["As cut, the slab has an electric field inside, from a polar cut or from charge that passes between its sides, and it wasn't relaxed. Another termination of this face needn't have one. Such a field tilts a slab's levels, and makes its energy depend on its thickness. So its figures are unreliable, and none is given as a value."], "on_the_method": {"known_error": "None applies, since it gives no value."}}, "run_times": {"this_property": ["The learned potential PET-OMat, first guess at the structure, which DFT may not use (10 atoms): 10 s on 4 vCPUs (Intel Xeon).", "The learned potential PET-OMat, screening and relaxations of candidate slabs, 3 runs (at most 96 atoms): from 1.7 min (1 face) to 3.5 min (13 faces) on 16 vCPUs (AMD EPYC), summing to 7.0 min.", "r²SCAN+U relaxation in a fixed cell, 8 runs (spin-polarised, cell with vacuum): from 64 s (40 atoms, 9 k-points, 7 steps) to 11 min (100 atoms, 15 k-points, 9 steps) on 16 vCPUs (AMD EPYC), summing to 28 min.", "r²SCAN+U single point, 18 runs (spin-polarised): from 18 s (40 atoms, 6 k-points, cell with vacuum) to 10 min (50 atoms, 100 k-points, cell with vacuum) on 16 vCPUs, summing to 48 min.", "r²SCAN+U single point, 3 runs (10 atoms, spin-polarised): from 39 s (96 k-points) to 42 s (108 k-points) on 4 vCPUs (Intel Xeon), summing to 2.0 min.", "r²SCAN+U single point with band energies, 4 runs (spin-polarised, cell with vacuum): from 2.3 min (60 atoms, 12 k-points, bands at 29 k-points) to 9.7 min (100 atoms, 12 k-points, bands at 22 k-points) on 16 vCPUs, summing to 24 min.", "r²SCAN+U single point with band energies (10 atoms, 4×4×4 k-mesh, bands at 1 k-point, spin-polarised): 34 s on 4 vCPUs (Intel Xeon).", "HSE06 single point with band energies (10 atoms, 4×4×4 k-mesh, bands at 3 k-points, spin-polarised): 39 s on 16 vCPUs (AMD EPYC).", "HSE06 single point, 4 runs (6 k-points, spin-polarised, cell with vacuum): from 4.0 min (40 atoms) to 10 min (60 atoms) on 16 vCPUs (AMD EPYC), summing to 27 min.", "Together these used 36 vCPU-hours.", "These runs were for 5 cuts of its faces together."]}}